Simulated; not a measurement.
{"formula": "C12H12N2O4", "space_group": "P-1", "property": "refractive index and optical absorption", "method": {"name": "r²SCAN+rVV10 by independent particles, moved to HSE06's gap, without excitons, local fields, phonons or spin–orbit coupling", "program": "dft", "known_error": "In our tests on three crystals of molecules or rare-gas atoms the refractive index was 6 to 9% too high, partly because their relaxed cells are denser than the measured ones."}, "notes": ["Local fields, which are strong in a molecule or a molecular ion, would lower the index most along its bonds, and can halve the birefringence, though they hardly changed a carbonate's.", "The onsets rest on HSE06's gap, which is too narrow in such crystals, and leave out excitons, which lower a real edge and so take back much of that error, or reverse it. In our two tests, that gap lay 0.3 and 0.4 eV above the measured edge of absorption.", "Coordinates of k are in the reciprocal axes of the conventional cell.", "The remaining notes are on the crystal's structure and ground state.", "In a crystal of molecules, the gap in r²SCAN+rVV10 was typically 35 to 45% narrower than by G₀W₀ in our tests."], "values": {"refractive_index_at_long_wavelengths": 1.74, "electronic_permittivity": 3.04, "refractive_index_at_589_nm": 1.78, "refractive_index_at_589_nm_by_polarisation": {"at 15° from a": 1.56, "at 53° from b": 1.83, "at 37° from c": 1.94}, "birefringence_at_long_wavelengths": 0.334, "birefringence_at_589_nm": 0.377, "abbe_number": 24, "onset_of_direct_absorption_at_1_per_μm_eV": 4.39, "onset_above_band_gap_eV": 0.19, "onset_of_direct_absorption_at_10_per_μm_eV": 4.61, "direct_absorption_at_589_nm_per_μm": 0, "efficiency_of_an_ideal_solar_cell_0.5_μm_thick_by_direct_absorption_percent": 0.0}, "structure": {"cell": {"a": 6.908, "b": 8.915, "c": 9.662, "alpha": 74.6, "beta": 71.58, "gamma": 77.05}, "sites": [["C", "2i", 0.0491, 0.4341, 0.1867], ["C", "2i", 0.0704, 0.3123, 0.7063], ["C", "2i", 0.0696, 0.466, 0.7049], ["C", "2i", 0.2306, 0.0068, 0.1487], ["C", "2i", 0.247, 0.9742, 0.0128], ["C", "2i", 0.2794, 0.4094, 0.4922], ["C", "2i", 0.2867, 0.9322, 0.4022], ["C", "2i", 0.3147, 0.8948, 0.254], ["C", "2i", 0.3474, 0.8281, 0.9804], ["C", "2i", 0.3564, 0.7874, 0.8385], ["C", "2i", 0.4206, 0.7507, 0.2195], ["C", "2i", 0.4366, 0.7169, 0.0838], ["H", "2i", 0.0132, 0.775, 0.2112], ["H", "2i", 0.0545, 0.6137, 0.8498], ["H", "2i", 0.149, 0.3357, 0.2371], ["H", "2i", 0.1464, 0.5029, 0.0897], ["H", "2i", 0.1503, 0.1183, 0.1762], ["H", "2i", 0.1819, 0.0609, 0.931], ["H", "2i", 0.2261, 0.1782, 0.533], ["H", "2i", 0.2409, 0.637, 0.5363], ["H", "2i", 0.2908, 0.8674, 0.6498], ["H", "2i", 0.3876, 0.4164, 0.3826], ["H", "2i", 0.4918, 0.6652, 0.2992], ["H", "2i", 0.4853, 0.3964, 0.9412], ["O", "2i", 0.2485, 0.0733, 0.4109], ["O", "2i", 0.2803, 0.9043, 0.7453], ["O", "2i", 0.3031, 0.8159, 0.5107], ["O", "2i", 0.4236, 0.6544, 0.8145], ["N", "2i", 0.201, 0.2806, 0.5737], ["N", "2i", 0.2027, 0.5233, 0.5696]], "relaxed_in": "r²SCAN+rVV10", "starting_structure": "a measured one from the Crystallography Open Database"}, "ground_state": {"method": "r²SCAN+rVV10", "program": "dft", "energy_above_hull_meV_per_atom": 160, "magnetic_order": "none"}, "notes_on_the_results": {"notes": ["Every transition is moved up by 0.83 eV, which makes the least direct gap 4.21 eV, as in HSE06. That is also its band gap, to within 0.02 eV.", "The transition across r²SCAN+rVV10's least direct gap, at a point near k = (−0.17, 0.4, 0.15), is weak: its Kane energy 2|p|²/m is 0.04 eV, as a mean over polarisations. The first transition at that point whose mean Kane energy is 1 eV or more lies 1.11 eV higher.", "Some polarisation reaches 1 per μm at 4.21 eV, and at 4.74 eV all of them do, a spread of 0.53 eV. The first polarisation lies at 41° from b and the last at 21° from a, 66° apart. In between, the strongest absorption falls back to 0.90 per μm, at 4.35 eV.", "Up to 11 eV, the mean ε₂, smoothed by 0.1 eV, has 5 peaks, of which the lowest in energy and the most prominent are 3.2 at 5.4 eV, 3.9 at 6.0 eV, 1.9 at 8.1 eV and 1.8 at 9.0 eV.", "The remaining notes are on the crystal's structure and ground state.", "Its volume ends 7% smaller than in the measured structure from which it began. The calculation leaves out thermal and zero-point expansion."]}, "run_times": {"this_property": ["HSE06 single point with band energies (60 atoms, 12 k-points, bands at 9 k-points): 24 s on 16 vCPUs (AMD EPYC).", "r²SCAN+rVV10 single point with independent-particle optics (60 atoms, 36 k-points, 231 bands, k·p interpolation between the k-points): 24 s on 16 vCPUs (AMD EPYC).", "r²SCAN+rVV10 single point with independent-particle optics (60 atoms, 36 k-points, 1 k-point for the optics, 82 empty bands): 29 s on 16 vCPUs (AMD EPYC).", "Together these used 21 vCPU-minutes."]}}